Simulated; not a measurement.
{"formula": "ScHfBi", "space_group": "I4/mmm", "property": "electric field gradients and quadrupole couplings", "method": {"name": "r²SCAN", "program": "dft", "known_error": "In our tests on 74 crystals, 83 quadrupole couplings of various elements lay typically 10% from the measured ones, and within 25% four times in five, though small ones can be far off."}, "notes": ["The gradients are for atoms at rest. Vzz is the tensor's principal value of largest size. A coupling is the size of eQVzz/h, for the isotope's tabulated quadrupole moment Q (Stone, IAEA, INDC(NDS)-0833, 2021, and for Bi arXiv:2503.19488). The gradients are calculated with harder PAW data than usual, which can change the gradients at elements other than Bi by about a tenth.", "Spin–orbit coupling is left out, which can move the gradients at and beside Hf and Bi. In our tests it moved some heavy elements' by next to nothing, and Bi's in Bi₂Se₃ by over half."], "caution": "Some of these results are doubtful; see the notes after them.", "structure": {"cell": {"a": 4.219, "c": 16.093}, "sites": [["Sc", "4e", 0, 0, 0.1703], ["Hf", "4c", 0, 0.5, 0], ["Bi", "4e", 0, 0, 0.3576]], "relaxed_in": "r²SCAN", "starting_structure": "a calculated one from the Alexandria database"}, "values": {"sites": {"Sc": {"Vzz_1e21_V_per_m2": -3.02, "asymmetry": 0.0, "isotope": "45Sc", "quadrupole_coupling_size_MHz": 16.1, "highest_NQR_line_MHz": 3.44}, "Hf": {"Vzz_1e21_V_per_m2": -14.1, "asymmetry": 0.28, "isotope": "177Hf", "quadrupole_coupling_size_MHz": 1146, "highest_NQR_line_MHz": 243}, "Bi": {"Vzz_1e21_V_per_m2": 3.09, "asymmetry": 0.0, "Vzz_axis": "along c (towards a neighbouring Sc)", "isotope": "209Bi", "quadrupole_coupling_size_MHz": 31.6, "highest_NQR_line_MHz": 5.26}}}, "ground_state": {"method": "r²SCAN", "program": "dft", "energy_above_hull_meV_per_atom": 107, "magnetic_order": "none"}, "notes_on_the_results": {"notes": ["By Löwdin's projections, Bi's p orbital along the axis of Vzz holds 1.30 electrons, and the two across it 1.30 each on average. These counts move charge from anions to cations, so they compare only between sites with like neighbours, and to about 0.03 electron. In our tests an imbalance of under 0.2 electron followed the gradient poorly.", "At Sc and Hf, a coarser mesh of k-points may change the gradient by up to a quarter, or by 0.04 × 10²¹ V/m² where it is small."]}, "run_times": {"this_property": ["r²SCAN single point with electric field gradients (6 atoms, 3,087 k-points, 800 eV cutoff): 47 s on 16 vCPUs (Intel Xeon).", "r²SCAN single point with electric field gradients (6 atoms, 1,600 k-points, 800 eV cutoff): 88 s on 4 vCPUs (Intel Xeon).", "r²SCAN single point (6 atoms, 576 k-points): 32 s on 4 vCPUs (Intel Xeon).", "Together these used 21 vCPU-minutes."]}}